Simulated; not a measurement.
{"film": "NiSi2", "face": "NiSi₂(111)", "precursor": "NiCp(NO)", "co_reactants": ["SiH2Cl2"], "abbreviations": {"CpH": "cyclopentadiene, C5H6", "Cp": "cyclopentadienyl, C5H5"}, "about": "A calculated cycle of thermal atomic layer deposition (ALD), in growth on one face of the film itself, so it says nothing of nucleation on another material. Its values are calculated, and use a measurement only where they say so. The precursor and the process may never have been tried, and volatility wasn't calculated. * marks an adsorbed species, (g) a gas and (s) a solid. Formulas show which atoms are joined, and no multiple bonds.", "caveat": "In rev-vdW-DF2's tests of this slab with Cl, CO and an adatom, a finer k-mesh than the energies' moved an energy of adsorption by up to 0.02 eV (2.5%), a wider cell (where the site was the same) by 0.009 eV (1.1%), and more held layers by 0.01 eV (1.2%), where the percentages are of those energies' mean size.", "series": ["Thermal ALD on NiSi₂(111) with SiH2Cl2, in which the metal's precursor changes", "Thermal ALD on NiSi₂(111) from NiCp(NO), in which the co-reactant changes", "Thermal ALD from NiCp(NO) and SiH2Cl2, in which the film or its face changes"], "conditions": "NiCp(NO) at 10 Pa for 2 s, then SiH2Cl2 at 100 Pa for 10 s, each followed by 5 s in vacuum.", "method": {"slab": "The slab was cut from the crystal at rev-vdW-DF2's lattice (a = 5.437 Å), and is 10.9 Å thick, with its lowest 50% of atoms held and Si outermost. In rev-vdW-DF2 it had the lowest surface energy of 18 endings of 9 low-index faces that aren't polar, each in its smallest cell, at chemical potentials midway between those of the film's equilibria with its two neighbouring solids.", "dft": "Plane-wave PAW DFT in our DFT code. Each adsorbed fragment and each step was calculated alone on a slab about 11 to 14 Å wide. Learned potentials proposed poses and paths, and rev-vdW-DF2 gave the structures and the adsorbates' harmonic vibrations. r²SCAN+rVV10, optB88-vdW and RPBE are single points on those. optB88-vdW is close kin to rev-vdW-DF2, so their agreement shows little. RPBE has no dispersion, and can leave a molecule unbound on those structures, which acts as a false barrier to its landing, so its kinetics means little for bulky precursors.", "network": "The steps were listed by rule: the loss of each ligand, the scissions of small fragments, chosen transfers of H and of ligands, and the ways to volatile products. A step outside that list may be faster. A metal complex or silane that any of our cycles doses is taken only in the pose in which it lands, even where a step makes it on the face. Some have a form that is lower by 0.2 to about 2 eV, so such a step can be far too slow. A larger ligand breaks down only by the one or two routes that a rough search with the learned potential PET-MAD found easiest, and takes H in one order. That choice matters: for one Ru precursor, adding other cycles' carbon fragments cut the growth 7 to 600 times, and the precursor's own deposition thousands of times.", "rates": "Harmonic transition-state theory, on the adsorbates' own modes less a saddle's lowest, with those under 50 cm⁻¹ raised to that, and ideal gases with their full entropy. There's no tunnelling, and equivalent paths count once. Diffusion and a molecule's landing in its adsorbed state are assumed to have no barrier. An atom joins or leaves a solid, with no barrier, as a bare adatom. On a flat face a lone one usually lies well above the solid, so the last ligand may leave more easily at a real step or island. A metal atom can also do so with one of the face's O, as at a kink, and in a further run with one halogen. Either can give etching, which may or may not be real. Where DFT's layers of a compound film's own elements, or of Al or Zn, gather into islands, atoms also pass straight between those and the solids, which can speed etching as well as growth, though a step's values are a lone adatom's. Other atoms first have to leave theirs.", "simulation": "Our own mean-field rate equations, with 15 sites a nm² and nothing fitted to measurements, ran from the clean face for up to 100 cycles. Residues can go on building up for thousands, so even a growth that isn't marked as still changing may later fall, or stop. By-products never return, one with a metal, Si or B but no C or H leaves no faster than its vapour pressure in that functional allows (where it isn't also a reactant, and the calculated solids and 100 Pa of O2 can make it up; RPBE's is often many powers of ten above the others', and can give false etching), and the face keeps its structure. In a cycle, residues stay on top and block the face, and a solid that their chemical potentials favour is only noted. The precursor was also run by itself, on the steps that all its cycles on this face share, and once more with its metal's carbides, nitrides, oxides and phosphides free to grow and one atomic layer of the film within reach. Any carbon of its own can also become graphite, with no barrier, in a third such run, and in no other. In those three its own O, and its N except on a nitride, are crowded as its other fragments are. No other solid has a surface of its own, so the model can miss the growth of an oxide that ends a real window. The cycles ended sooner only where they repeated exactly, or were very slow to integrate. Any others are marked as still changing if their deposit varied by over 5% plus 0.005 atoms a nm² in the last 30, unless they swing. A swing's mean can depend on the time steps. The metal and each calculated compound of the film's two elements can grow, with no barrier to nucleation or to mixing, though a bare metal atom reaches a compound only through its pure solid, and one atomic layer of the earlier film can react in each cycle, or in the whole of a reactant's run by itself. Many windows rest on that depth. Si or B that nothing takes up stays adsorbed, so its dose limits itself by assumption. Bare foreign adatoms that are under 1e-20 a site name no solid, unless the face also holds islands of them, or bare carbon chains.", "crowding": "A fragment's binding weakens as in DFT's layers of it, or of one with the same two or more atoms other than H, and steeply beyond the densest, which a small cell can make too sharp for a large ligand. Any other, and NH3, is raised by the layer's spreading pressure times its van der Waals footprint, and if it's volatile by at most its binding. Any attraction in DFT's layers is left out, unless single atoms gather into islands. A gas with a calculated vapour pressure counts as volatile above 1e-4 Pa, a sharp switch that can itself start or stop the growth. Only this cycle's own layers lend their curves, so another cycle on this face may crowd the same fragment differently. A molecule that may lie on top of the layer takes almost no room, so one that evaporates slowly can pile up past a layer. A metal complex's saddle is raised as its reactants are, and any other by the mean of its two sides. There are no hydrogen bonds between unlike species, so NH3 and H2O are hindered too much. In 5678 of our rev-vdW-DF2 calculations of a fragment or a saddle in a layer of another, made after this rule was chosen, the mean rise was 0.52 eV, and 0.80 eV by this rule, whose mean error was 0.50 eV (77% of the rises' mean size). 40% of those layers were of O, CO, Cl or F, and 75% on pure metals. A full layer can jam, since a step's products need their whole size in it, which can give a false lack of growth. Growth can be very sensitive to those sizes: making one residue 7% smaller cut one cycle's a hundredfold, and giving fragments that differ only in H their own sizes, in place of one, moved some onsets by over 200 K, in several functionals alike. The model also assumes that H crowds only H, that bare metal atoms crowd only each other, that a co-reactant's own O, N, halogen, Si, B, Al or Zn species crowd only each other (but for O beside a halide or oxide precursor), and that all the rest crowd each other. In DFT's layers those groups do crowd each other. The assumption stands in for a real layer's defects and for reactions on top of it, so the groups' amounts can add up to more than a real face holds. One further run has a single group. Where a layer was calculated in two cells, and its lone fragment binds more strongly in the wider one than in the narrower, that gain is left out, as is any smaller repulsion."}, "checks_against_measurements": ["This model missed our pass mark against published processes (70% of each outcome right, and temperatures within 50 K, better than guessing their median and 75% in order). So did an earlier version, whose cases guided its changes. It ran at its own doses, on flat faces, and is fitted to no case, but wasn't built blind to any. Growth counted, self-limited or not, at any temperature that the paper tried, unless one foreign solid stayed favoured. The figures are rev-vdW-DF2's. Its new cases are too few for a pass. Of 6 processes that grew the metal, it grew it in 3, but all of those are just old cases with one more dose. In 6 that grew an oxide or a nitride, it grew no metal, but nothing else either. For 7 precursors, its temperatures of decomposition were a mean 219 K from the published ones (42% of the absolute temperature; +162 K with its sign), or 120 K (23%; +40 K) if their carbon can become graphite, against 85 K for guessing their median. Many of the published ones are only upper bounds, and one is disputed. On the old cases, which are no test of the changes, it grew the metal in 19 of the 24 that did (RPBE in 4, and rev-vdW-DF2 in 2 if every adsorbate crowds every other), and wrongly in 3 of the 11 that didn't. It was off by 78 K (16%; +58 K) in 18 lowest reported temperatures of growth, against 47 K for guessing, and by 267 K (50%; +255 K) in 8 of decomposition, or 126 K (24%; +37 K) with graphite, against 86 K. Temperatures outside 50 to 650 °C count as those ends, and without graphite 9 of the 15 precursors didn't decompose below 650 °C. Most of the processes that grew the metal burn the ligands of Ru, Rh or Ir, and none confirms the model's growth from a chloride, or of a silicide or an aluminide.", "Against the tabulated enthalpies of 26 whole reactions of 12 precursors (halides, carbonyls and RuO₄), for each molecule of precursor, the mean absolute error was 1.57 eV (47% of the mean size) in rev-vdW-DF2, 1.59 (47%) in r²SCAN+rVV10, 1.94 (57%) in optB88-vdW and 1.76 (52%) in RPBE. Every one was too far uphill in every method, so the methods' spread doesn't show this error. VASP repeated three of them in all but RPBE, and was a further 0.05 to 0.36 eV uphill (2% to 13% of the error). In rev-vdW-DF2, 93 differences between them of over 0.3 eV (5.1 on average) were 15% off, and 95% had the right sign. So rev-vdW-DF2 missed our pass mark (0.5 eV and 15%). For 3 that burn two precursors' ligands, the mean absolute error was 5.53 eV (8.9% of the mean size) in rev-vdW-DF2, 4.46 (7.1%) in r²SCAN+rVV10, 5.67 (9.1%) in optB88-vdW and 4.88 (7.8%) in RPBE. So rev-vdW-DF2 missed our pass mark (the same).", "Against 15 barriers of small molecules on Ru, Rh, Ir and NiAl, derived from measurements (three are those of functionals that match molecular beams, one of them RPBE), the mean absolute error was 0.41 eV (46% of the mean size) in rev-vdW-DF2, 0.50 (55%) in r²SCAN+rVV10, 0.35 (39%) in optB88-vdW and 0.16 (18%) in RPBE. On average rev-vdW-DF2 put the 7 from the gas 0.56 eV (77%) too low, the 5 splittings on the surface 0.29 eV (31%) too low and the 3 recombinations 0.28 eV (22%) too high. In rev-vdW-DF2, 29 differences between them of over 0.2 eV (0.87 on average) were 58% off, and 86% had the right sign. So rev-vdW-DF2 missed our pass mark (0.2 eV and 25%, with differences under 50% off and 85% right in sign). RPBE met it. Trends between faces are barely tested. No measured case had a halogen, a precursor or a large ligand, or was on Mo or a silicide.", "Against 9 binding energies of H, O and small molecules on Ru, Rh and Ir, derived from measurements, the mean absolute error was 0.33 eV (29% of the mean size) in rev-vdW-DF2, 0.49 (43%) in r²SCAN+rVV10, 0.33 (29%) in optB88-vdW and 0.29 (25%) in RPBE. In rev-vdW-DF2, all of them were too strong. RPBE's error is mostly that of NH₃ and two alkanes, which it binds too weakly or not at all. In rev-vdW-DF2, 7 differences between them of over 0.2 eV (0.61 on average) were 25% off, and 100% had the right sign. So rev-vdW-DF2 missed our pass mark (0.2 eV and 25%, with differences under 50% off and 85% right in sign). Trends between faces are barely tested. No measured case had a halogen, a precursor or a large ligand, or was on Mo or a compound."], "this_network": {"fragments": 94, "steps": {"with a saddle": 131, "with no saddle on their lowest proposed path": 3, "with an estimated top": 1, "dropped, since a fragment of theirs falls apart by itself": 2}, "layers": 24}, "how_steps_are_given": "Each functional's list is the reaction energy and the barrier (electronic, in eV), and log10 of the rate constant per second at 200, 300 and 400 °C. All are for the bare face, and count from reactants that lie apart, so crowding changes them. A rate is the constant times each reactant's coverage, and a landing's is for one site at its dose's pressure. The bonds and the prefactor are rev-vdW-DF2's, and the prefactor goes with the electronic barrier at 300 °C. The lists of fastest steps rank only scissions, chosen transfers and desorption, and not additions or most other reverse steps, which may be faster.", "cycle": {"simulation": "rev-vdW-DF2's at 575 °C", "outcome": "self-limited growth, with solid SiO2 favoured", "its last cycle's balance for each Ni atom, to two figures, without traces but with side reactions, which an endless supply of gas can make huge": "NiCp(NO)(g) + 38 SiH2Cl2(g) → NiSi2(s) + 0.79 CpH(g) + 36 SiCl2(g) + 0.072 HCHO(g) + 0.42 C2H2(g) + 0.097 CO(g) + 34 H2(g) + 0.14 NO(g) + 4 HCl(g) + 0.86 NH3(g) + 0.69 H2O(g)", "route": "One closed route along that cycle's net flows, for one unit of NiSi2. Others run beside it, so its net reaction needn't be the balance.", "net": {"reaction": "NiCp(NO)(g) + 5 SiH2Cl2(g) → NiSi2(s) + CpH(g) + 3 SiCl2(g) + 4 HCl(g) + NH3(g) + H2O(g)", "electronic energy, and free energy at 200, 300 and 400 °C with each gas at 1 bar, in eV": {"rev-vdW-DF2": [2.73, 0.22, -0.34, -0.89], "r²SCAN+rVV10": [3.51, 1.01, 0.45, -0.11], "optB88-vdW": [3.2, 0.7, 0.14, -0.42], "RPBE": [2.82, 0.32, -0.24, -0.8]}, "agreement": "The functionals disagree on the sign at 300 °C, where they differ by up to 0.79 eV, or 270% of its mean size.", "by_other_methods": {"about": "Enthalpy at 298 K, partly from measurement. The gases and the solid's free atoms are in each method, in Gaussians, with rev-vdW-DF2's vibrations. The atoms condense by their elements' measured enthalpies of sublimation (CRC Handbook, 2000), and a compound forms from its elements in rev-vdW-DF2. It has no spin–orbit coupling, whose lowering of a heavy atom would put deposition further downhill. No rate or simulation uses it. Against the tabulated enthalpies of 12 reductions of gaseous halides and oxides by H₂, the mean absolute error was 0.46 eV (20% of the mean size) in ωB97M-V, 0.55 (23%) in ωB97M(2) and 0.35 (15%) in CCSD(T). So ωB97M-V missed our pass mark (0.5 eV and 15%). On the 26 reactions by which the slabs' methods were checked, the mean absolute error was 0.72 eV (21% of the mean size) in ωB97M-V, 0.85 (25%) in ωB97M(2) and 0.32 (9.4%) in CCSD(T). On the 3 that burn ligands, the mean absolute error was 1.68 eV (2.7% of the mean size) in ωB97M-V, 1.68 (2.7%) in ωB97M(2) and 0.32 (2.1%) in CCSD(T) (on the 1 that gave a value). No scored case had Rh or Ir. The double hybrid ωB97M(2) can break down on Ni and Co complexes: it gives 4.0 eV for Ni(CO)4 → Ni + 4 CO, over twice CCSD(T)'s 1.9. No scored case had Co.", "enthalpy_at_25_°C_eV": {"CCSD(T)": 3.05, "ωB97M-V": 1.63, "ωB97M(2)": 3.64}}}, "doses": [{"dose": "NiCp(NO)", "sum": "NiCp(NO)(g) + 2 Si* → NiSi2(s) + 1/2 CpH(g) + 1/2 cyclo[CCHCHCHCH]* + N* + O*", "steps": [{"step": "NiCp(NO)(g) → NiCp(NO)*", "rev-vdW-DF2": [-1.54, 0.0, 3.8, 3.8, 3.7], "r²SCAN+rVV10": [-1.83, 0.0, 3.8, 3.8, 3.7], "optB88-vdW": [-1.71, 0.0, 3.8, 3.8, 3.7], "RPBE": [-0.19, 0.0, 1.1, 0.9, 0.8]}, {"step": "NiCp(NO)* → Ni(NO)* + (Cp)*", "rev-vdW-DF2": [0.02, 0.23, 10.9, 11.3, 11.6], "r²SCAN+rVV10": [0.13, 0.38, 9.4, 10.1, 10.6], "optB88-vdW": [0.14, 0.29, 10.4, 10.9, 11.3], "RPBE": [-0.3, 0.17, 11.6, 11.9, 12.1], "bonds_at_the_saddle": "Ni–C 2.22 Å", "log10_prefactor": 13.4}, {"step": "(Cp)* → cyclo[CCHCHCHCH]* + H*", "times": "1/2", "rev-vdW-DF2": [0.08, 1.33, -0.6, 1.6, 3.2], "r²SCAN+rVV10": [-0.07, 1.25, 0.2, 2.3, 3.7], "optB88-vdW": [0.13, 1.44, -1.8, 0.6, 2.3], "RPBE": [0.25, 1.5, -2.4, 0.1, 1.9], "bonds_at_the_saddle": "C–H 1.75 Å", "log10_prefactor": 13.3}, {"step": "(Cp)* + H* → CpH*", "times": "1/2", "rev-vdW-DF2": [-0.36, 0.89, 3.7, 5.2, 6.3], "r²SCAN+rVV10": [-0.34, 0.99, 2.6, 4.3, 5.6], "optB88-vdW": [-0.31, 0.96, 2.9, 4.6, 5.8], "RPBE": [-0.25, 0.92, 3.3, 4.9, 6.1], "bonds_at_the_saddle": "C–H 1.33 Å", "log10_prefactor": 13.0}, {"step": "CpH* → CpH(g)", "times": "1/2", "rev-vdW-DF2": [1.46, 1.46, 3.5, 6.1, 7.8], "r²SCAN+rVV10": [1.65, 1.65, 1.5, 4.4, 6.4], "optB88-vdW": [1.48, 1.48, 3.3, 5.9, 7.7], "RPBE": [0.45, 0.45, 13.0, 13.1, 13.1], "log10_prefactor": 18.9}, {"step": "Ni(NO)* → Ni* + NO*", "rev-vdW-DF2": [-0.19, 0.53, 6.1, 7.0, 7.6], "r²SCAN+rVV10": [-0.07, 0.66, 4.7, 5.8, 6.6], "optB88-vdW": [-0.36, 0.39, 7.6, 8.2, 8.7], "RPBE": [0.15, 0.79, 3.3, 4.7, 5.6], "bonds_at_the_saddle": "Ni–N 2.65 Å", "log10_prefactor": 11.6}, {"step": "NO* → N* + O*", "rev-vdW-DF2": [-1.26, 0.35, 10.1, 10.7, 11.1], "r²SCAN+rVV10": [-1.3, 0.4, 9.6, 10.3, 10.8], "optB88-vdW": [-1.36, 0.35, 10.0, 10.7, 11.1], "RPBE": [-1.35, 0.37, 9.8, 10.5, 11.0], "bonds_at_the_saddle": "N–O 1.80 Å", "log10_prefactor": 13.8}, {"step": "Ni* → Ni(s)", "reaction_energy_eV": {"rev-vdW-DF2": 0.28, "r²SCAN+rVV10": 0.28, "optB88-vdW": 0.23, "RPBE": 0.4}}, {"step": "1/2 Ni(s) + Si* → 1/2 NiSi2(s)", "times": "2", "reaction_energy_eV": {"rev-vdW-DF2": -0.59, "r²SCAN+rVV10": -0.73, "optB88-vdW": -0.47, "RPBE": -0.49}}]}, {"dose": "SiH2Cl2", "sum": "1/2 cyclo[CCHCHCHCH]* + 5 SiH2Cl2(g) + N* + O* → 1/2 CpH(g) + 3 SiCl2(g) + 4 HCl(g) + NH3(g) + H2O(g) + 2 Si*", "steps": [{"step": "SiH2Cl2(g) → SiH2Cl2*", "times": "5", "rev-vdW-DF2": [-0.36, 0.0, 4.9, 4.9, 4.8], "r²SCAN+rVV10": [-0.37, 0.0, 4.9, 4.9, 4.8], "optB88-vdW": [-0.45, 0.0, 4.9, 4.9, 4.8], "RPBE": [0.19, 0.19, -0.4, 0.2, 0.7]}, {"step": "SiH2Cl2* → SiHCl2* + H*", "times": "5", "rev-vdW-DF2": [-0.76, 0.5, 7.4, 8.2, 8.8], "r²SCAN+rVV10": [-0.96, 0.56, 6.8, 7.7, 8.4], "optB88-vdW": [-0.75, 0.54, 7.0, 7.8, 8.4], "RPBE": [-0.63, 0.59, 6.5, 7.5, 8.1], "bonds_at_the_saddle": "Si–H 1.65 Å", "log10_prefactor": 12.6}, {"step": "SiHCl2* → SiHCl* + Cl*", "times": "2", "rev-vdW-DF2": [-0.04, 0.71, 4.9, 6.2, 7.1], "r²SCAN+rVV10": [0.0, 0.84, 3.5, 5.0, 6.1], "optB88-vdW": [-0.02, 0.79, 4.0, 5.5, 6.5], "RPBE": [-0.05, 0.85, 3.4, 5.0, 6.1], "bonds_at_the_saddle": "Cl–Si 2.28 Å", "log10_prefactor": 12.4}, {"step": "SiHCl2* → SiCl2* + H*", "times": "3", "rev-vdW-DF2": [0.19, 0.88, 3.8, 5.4, 6.4], "r²SCAN+rVV10": [0.21, 0.97, 2.9, 4.6, 5.8], "optB88-vdW": [0.21, 0.96, 3.0, 4.7, 5.9], "RPBE": [0.16, 0.92, 3.4, 5.0, 6.1], "bonds_at_the_saddle": "Si–H 1.76 Å", "log10_prefactor": 13.1}, {"step": "SiCl2* → SiCl2(g)", "times": "3", "rev-vdW-DF2": [1.76, 1.76, -0.9, 2.1, 4.2], "r²SCAN+rVV10": [2.03, 2.03, -3.8, -0.3, 2.2], "optB88-vdW": [1.78, 1.78, -1.1, 1.9, 4.1], "RPBE": [1.18, 1.18, 5.2, 7.2, 8.5], "log10_prefactor": 17.6}, {"step": "SiHCl* → SiCl* + H*", "times": "2", "rev-vdW-DF2": [0.02, 0.39, 9.6, 10.2, 10.6], "r²SCAN+rVV10": [-0.05, 0.36, 9.9, 10.5, 10.9], "optB88-vdW": [0.03, 0.46, 8.8, 9.5, 10.1], "RPBE": [0.03, 0.38, 9.6, 10.2, 10.7], "bonds_at_the_saddle": "Si–H 1.93 Å", "log10_prefactor": 13.6}, {"step": "cyclo[CCHCHCHCH]* + H* → (Cp)*", "times": "1/2", "rev-vdW-DF2": [-0.08, 1.25, 0.3, 2.6, 4.2], "r²SCAN+rVV10": [0.07, 1.33, -0.5, 1.9, 3.6], "optB88-vdW": [-0.13, 1.31, -0.4, 2.0, 3.7], "RPBE": [-0.25, 1.25, 0.3, 2.5, 4.2], "bonds_at_the_saddle": "C–H 1.75 Å", "log10_prefactor": 13.6}, {"step": "(Cp)* + H* → CpH*", "times": "1/2", "values": "as above"}, {"step": "CpH* → CpH(g)", "times": "1/2", "values": "as above"}, {"step": "SiCl* + H* → HCl* + Si*", "times": "2", "rev-vdW-DF2": [0.82, 1.22, 1.0, 3.1, 4.6], "r²SCAN+rVV10": [1.04, 1.51, -2.1, 0.5, 2.4], "optB88-vdW": [0.84, 1.23, 0.9, 3.0, 4.5], "RPBE": [0.69, 1.28, 0.3, 2.5, 4.1], "bonds_at_the_saddle": "Si–Cl 2.76 Å, Cl–H 1.64 Å", "log10_prefactor": 13.8}, {"step": "Cl* + H* → HCl*", "times": "2", "rev-vdW-DF2": [1.38, 1.63, -3.2, -0.4, 1.7], "r²SCAN+rVV10": [1.62, 1.89, -6.0, -2.6, -0.3], "optB88-vdW": [1.44, 1.69, -3.9, -0.9, 1.2], "RPBE": [1.24, 1.66, -3.6, -0.6, 1.4], "bonds_at_the_saddle": "Cl–H 1.53 Å", "log10_prefactor": 14.0}, {"step": "HCl* → HCl(g)", "times": "4", "rev-vdW-DF2": [0.2, 0.2, 12.0, 12.2, 12.3], "r²SCAN+rVV10": [0.2, 0.2, 12.0, 12.2, 12.3], "optB88-vdW": [0.23, 0.23, 11.7, 11.9, 12.1], "RPBE": [-0.01, 0.0, 13.0, 13.1, 13.1], "log10_prefactor": 13.9}, {"step": "H* + O* → OH*", "times": "4", "rev-vdW-DF2": [-0.78, 0.72, 5.7, 6.9, 7.8], "r²SCAN+rVV10": [-0.86, 0.81, 4.8, 6.1, 7.1], "optB88-vdW": [-0.68, 0.81, 4.7, 6.1, 7.1], "RPBE": [-0.75, 0.88, 4.0, 5.5, 6.6], "bonds_at_the_saddle": "O–H 1.48 Å", "log10_prefactor": 13.3}, {"step": "OH* + N* → NH* + O*", "rev-vdW-DF2": [0.07, 0.07, 11.8, 12.0, 12.2], "r²SCAN+rVV10": [0.1, 0.1, 11.4, 11.7, 11.9], "optB88-vdW": [0.07, 0.07, 11.7, 12.0, 12.1], "RPBE": [0.09, 0.09, 11.6, 11.8, 12.0], "bonds_at_the_saddle": "N–H 1.28 Å, H–O 1.25 Å", "log10_prefactor": 12.6}, {"step": "NH* + OH* → NH2* + O*", "rev-vdW-DF2": [-0.09, 0.15, 11.4, 11.5, 11.6], "r²SCAN+rVV10": [-0.2, 0.05, 12.5, 12.4, 12.3], "optB88-vdW": [-0.12, 0.2, 10.9, 11.1, 11.2], "RPBE": [-0.26, 0.21, 10.8, 11.0, 11.1], "bonds_at_the_saddle": "N–H 1.29 Å, H–O 1.24 Å", "log10_prefactor": 12.8}, {"step": "NH2* + OH* → NH3* + O*", "note": "Its lowest proposed path had no saddle. Any further barrier is the height of a pose on that path over the lowest one.", "rev-vdW-DF2": [1.05, 1.05, 0.9, 3.0, 4.5], "r²SCAN+rVV10": [1.22, 1.22, -0.9, 1.5, 3.3], "optB88-vdW": [1.05, 1.05, 0.9, 3.1, 4.6], "RPBE": [1.02, 1.02, 1.2, 3.3, 4.8], "log10_prefactor": 12.3}, {"step": "NH3* → NH3(g)", "rev-vdW-DF2": [0.78, 0.78, 8.1, 9.3, 10.1], "r²SCAN+rVV10": [0.95, 0.95, 6.2, 7.7, 8.8], "optB88-vdW": [0.75, 0.75, 8.3, 9.5, 10.3], "RPBE": [0.38, 0.38, 12.3, 12.8, 13.1], "log10_prefactor": 16.1}, {"step": "OH* + H* → H2O*", "rev-vdW-DF2": [1.16, 1.65, -4.2, -1.2, 0.8], "r²SCAN+rVV10": [1.35, 1.85, -6.3, -3.0, -0.6], "optB88-vdW": [1.26, 1.77, -5.5, -2.4, -0.1], "RPBE": [1.13, 1.73, -5.1, -2.0, 0.2], "bonds_at_the_saddle": "O–H 1.32 Å", "log10_prefactor": 13.2}, {"step": "H2O* → H2O(g)", "rev-vdW-DF2": [0.26, 0.26, 12.7, 13.0, 13.1], "r²SCAN+rVV10": [0.35, 0.35, 11.8, 12.2, 12.5], "optB88-vdW": [0.25, 0.25, 12.9, 13.1, 13.1], "RPBE": [-0.05, 0.0, 13.0, 13.1, 13.1], "log10_prefactor": 15.3}]}]}, "competing_reactions": {"fastest_steps_of_each_reactant_and_ligand": {"NiCp(NO)*": [{"step": "NiCp(NO)* → Ni(NO)* + (Cp)*", "values": "as above"}, {"step": "NiCp(NO)* → Ni(Cp)* + NO*", "rev-vdW-DF2": [-0.44, 0.45, 8.6, 9.4, 10.0], "r²SCAN+rVV10": [-0.25, 0.51, 8.0, 9.0, 9.6], "optB88-vdW": [-0.45, 0.55, 7.6, 8.6, 9.3], "RPBE": [-0.32, 0.41, 9.0, 9.8, 10.3], "bonds_at_the_saddle": "Ni–N 2.25 Å", "log10_prefactor": 13.4}, {"step": "NiCp(NO)* → NiCp(NO)(g)", "rev-vdW-DF2": [1.54, 1.54, 1.3, 4.1, 6.0], "r²SCAN+rVV10": [1.83, 1.83, -1.8, 1.5, 3.8], "optB88-vdW": [1.71, 1.71, -0.5, 2.6, 4.7], "RPBE": [0.19, 0.19, 13.0, 13.1, 13.1], "log10_prefactor": 17.7}], "SiH2Cl2*": [{"step": "SiH2Cl2* → SiH2Cl2(g)", "rev-vdW-DF2": [0.36, 0.36, 12.5, 12.9, 13.1], "r²SCAN+rVV10": [0.37, 0.37, 12.3, 12.8, 13.1], "optB88-vdW": [0.45, 0.45, 11.5, 12.1, 12.5], "RPBE": [-0.19, 0.0, 13.0, 13.1, 13.1], "log10_prefactor": 16.1}, {"step": "SiH2Cl2* → SiHCl2* + H*", "values": "as above"}, {"step": "SiH2Cl2* → SiH2Cl* + Cl*", "rev-vdW-DF2": [-0.87, 0.58, 6.2, 7.2, 8.0], "r²SCAN+rVV10": [-1.01, 0.68, 5.2, 6.4, 7.2], "optB88-vdW": [-0.86, 0.6, 6.0, 7.1, 7.8], "RPBE": [-0.74, 0.85, 3.4, 4.9, 6.0], "bonds_at_the_saddle": "Cl–Si 2.25 Å", "log10_prefactor": 12.3}], "(Cp)*": [{"step": "(Cp)* → cyclo[CCHCHCHCH]* + H*", "values": "as above"}, {"step": "(Cp)* → CHCHCHCHCH*", "rev-vdW-DF2": [0.44, 1.66, -4.8, -1.9, 0.2], "r²SCAN+rVV10": [0.29, 1.63, -4.4, -1.5, 0.5], "optB88-vdW": [0.39, 1.69, -5.1, -2.1, 0.0], "RPBE": [0.52, 1.88, -7.1, -3.8, -1.4], "bonds_at_the_saddle": "C–C 2.45 Å", "log10_prefactor": 12.8}], "NO*": [{"step": "NO* → N* + O*", "values": "as above"}, {"step": "NO* → NO(g)", "rev-vdW-DF2": [1.63, 1.63, 0.4, 3.3, 5.4], "r²SCAN+rVV10": [1.42, 1.42, 2.7, 5.2, 7.0], "optB88-vdW": [1.77, 1.77, -1.0, 2.2, 4.4], "RPBE": [0.96, 0.96, 7.6, 9.3, 10.4], "log10_prefactor": 17.7}]}, "the_precursor_alone": {"about": "One dose and purge of the precursor on the clean face at 400 °C, in rev-vdW-DF2's simulation.", "gases_given_off_less_taken_up_per_nm2": {"NiCp(NO)(g)": -3.6, "CpH(g)": 1.2, "NH3(g)": 0.0075}, "left_on_each_nm2": {"O*": 3.6, "N*": 3.6, "cyclo[CH(Si)CHCHCHCH]*": 1.3, "cyclo[CCHCHCHCH]*": 1.2, "Si*": 0.092}, "one_of_its_routes": "NiSi2(s) + NiCp(NO)(g) → 2 NiSi(s) + 1/2 CpH(g) + 1/2 cyclo[CCHCHCHCH]* + N* + O*", "steps": [{"step": "NiCp(NO)(g) → NiCp(NO)*", "values": "as above"}, {"step": "NiCp(NO)* → Ni(Cp)* + NO*", "values": "as above"}, {"step": "Ni(Cp)* → Ni* + (Cp)*", "rev-vdW-DF2": [0.28, 0.51, 7.8, 8.8, 9.4], "r²SCAN+rVV10": [0.31, 0.62, 6.7, 7.8, 8.6], "optB88-vdW": [0.23, 0.49, 8.0, 8.9, 9.5], "RPBE": [0.17, 0.51, 7.9, 8.8, 9.4], "bonds_at_the_saddle": "Ni–C 2.39 Å", "log10_prefactor": 13.2}, {"step": "(Cp)* → cyclo[CCHCHCHCH]* + H*", "times": "1/2", "values": "as above"}, {"step": "(Cp)* + H* → CpH*", "times": "1/2", "values": "as above"}, {"step": "CpH* → CpH(g)", "times": "1/2", "values": "as above"}, {"step": "NO* → N* + O*", "values": "as above"}, {"step": "Ni* → Ni(s)", "values": "as above"}, {"step": "NiSi2(s) → NiSi(s) + Si*", "times": "2", "reaction_energy_eV": {"rev-vdW-DF2": 0.1, "r²SCAN+rVV10": 0.3, "optB88-vdW": -0.01, "RPBE": 0.04}}, {"step": "1/2 Ni(s) + Si* → 1/2 NiSi2(s)", "times": "2", "values": "as above"}]}, "by_thermodynamics": {"about": "Each reactant's most favourable overall reaction by itself or with the film, whatever its rate, among the calculated solids and this network's gases, by rev-vdW-DF2's free energy at 300 °C.", "NiCp(NO)": {"reaction": "29/4 NiSi2(s) + NiCp(NO)(g) → 1/4 Si3N4(s) + 33/4 NiSi(s) + 1/2 SiO2(s) + 5 SiC(s) + 5/2 H2(g)", "electronic energy, and free energy at 200, 300 and 400 °C with each gas at 1 bar, in eV": {"rev-vdW-DF2": [-11.01, -11.57, -11.58, -11.6], "r²SCAN+rVV10": [-11.42, -11.98, -11.99, -12.01], "optB88-vdW": [-11.86, -12.43, -12.44, -12.45], "RPBE": [-8.03, -8.59, -8.6, -8.62]}, "agreement": "The functionals agree on the sign at 300 °C, where they differ by up to 3.84 eV, or 34% of its mean size."}, "SiH2Cl2": {"reaction": "SiH2Cl2(g) → 1/2 Si(s) + 1/2 SiCl4(g) + H2(g)", "electronic energy, and free energy at 200, 300 and 400 °C with each gas at 1 bar, in eV": {"rev-vdW-DF2": [-0.11, -0.29, -0.31, -0.35], "r²SCAN+rVV10": [-0.09, -0.27, -0.3, -0.33], "optB88-vdW": [-0.08, -0.26, -0.29, -0.32], "RPBE": [0.05, -0.13, -0.16, -0.19]}, "agreement": "The functionals agree on the sign at 300 °C, where they differ by up to 0.15 eV, or 57% of its mean size."}}, "decomposition_in_the_gas": {"method": "Single points in Gaussian bases in our DFT code, on PBE0-D3(BJ) structures, for the single steps that a search with the learned potential OrbMol-v2 found likeliest. Saddles have transition-state theory's rates, and bonds that break without one a ceiling, from rejoining at every collision. The rates are for 10 Pa of the vapour in 100 Pa of N2, and are forward ones alone, so less is lost where the products rejoin. Surfaces, chains and routes of several steps aren't counted, and can be far faster. Against 5 measured rates of silanes' and aluminium alkyls' eliminations at high pressure, the rates were off by a mean factor of 18.1 in ωB97M-V, 19.8 in PBE0-D3(BJ) and 86.0 in r²SCAN-D4. As free-energy barriers, in ωB97M-V, 8 differences between them of over 0.2 eV (0.68 on average) were 29% off, and 100% had the right sign. So ωB97M-V missed our pass mark (tenfold, with differences under 50% off and 85% right in sign). No transition metal's rate was checked, nor the slowing at low pressure. These rates aren't in the simulation.", "NiCp(NO)": {"fastest_at_400_°C": "NiCp(NO) → NiCp + NO", "doubts": ["Some of these results are doubtful; see the notes after them."], "log10 of a ceiling on the calculated channels' forward rate per second at 200, 300 and 400 °C": {"ωB97M-V": [-5.5, -1.3, 1.3], "PBE0-D3(BJ)": [-10.2, -5.0, -1.4], "r²SCAN-D4": [-22.2, -14.8, -9.7], "ωB97M(2)": [-17.9, -11.3, -6.7], "CCSD(T)": [-17.3, -10.8, -6.3]}, "notes_on_the_results": {"doubts": ["ωB97M-V's energy of NiCp(NO) → NiCp + NO is 108 kJ/mol below CCSD(T)'s 351 (both electronic), so the main value is unsure."]}}, "SiH2Cl2": {"fastest_at_400_°C": "SiH2Cl2 → SiHCl + HCl", "log10 of the calculated channels' forward rate per second at 200, 300 and 400 °C": {"ωB97M-V": [-18.9, -13.3, -9.4], "PBE0-D3(BJ)": [-17.4, -12.1, -8.4], "r²SCAN-D4": [-18.2, -12.7, -8.9], "ωB97M(2)": [-19.7, -14.0, -10.0], "CCSD(T)": [-19.3, -13.6, -9.7]}}}}, "simulated_growth": {"about": "Simulated every 25 °C. Growth is the metal's atoms a nm² in the last cycle, and counts from 0.15. It's unlimited, as in chemical vapour deposition, if it's over 30 or if a dose of the precursor by itself still deposits over a quarter as much after 200 to 1,900 s of it, on the shared steps, which lack any traps or routes that this cycle's add. That deposit may then still be changing, by tenfold or more. What one reactant deposits otherwise is named at about that share, and etching is a net loss of the metal. Such rates assume an endless supply of gas. Self-limited growth needn't be saturated, since the cycle may clear the residues that stop a reactant by itself. A window is where growth is self-limited, the metal's share of the deposit is within 9 at.% of the film's, the precursor doesn't go on depositing with its residues, and no foreign solid is named. One is named only if it's favoured at the end of every dose (in unlimited growth, of the precursor's), among the elements and the incomplete set of compounds, nearly all binary, that were calculated. The face also has to hold over one atom a nm² of each of its foreign elements, even if only in whole ligands, so a solid may be favoured within a window too. Of several, the one that gains most for each of its atoms is named, though another may be more stable. Where the cycles swing, and no solid passes that test in all of them, one that passes it in over half of them is named. All four functionals put every checked deposition from a halide, a carbonyl or RuO4 too far uphill, by about half of its enthalpy's mean size, so a lack of growth, or etching, may be false even where they agree.", "doubt": "Any metal from the precursor by itself grows at this compound face's rates, though it would soon cover the face, so such growth may be false. The precursor's carbon has no sink in the model's main runs, so any that stays shuts the face, and limits the growth by assumption. A lack of deposition by the precursor alone, or a window's upper end, is therefore no sign that it's stable. In the other limit, if its carbon can also become graphite with no barrier, which may be too easy, the precursor alone still stops up to 650 °C in rev-vdW-DF2. Other residues, or fragments that don't reach bare C, can still shut the face, so that is no sign of stability either. Near or below the simulated amounts of Cl*, N* and O*, DFT's layers rebuild the face or react, so their saturation is unsure, and a real face may go on reacting.", "rev-vdW-DF2": {"outcomes": {"50 to 275 °C": "no growth of NiSi2, with solid Si3N4 favoured", "300 to 550 °C": "no growth of NiSi2, with solid SiO2 favoured", "575 to 650 °C": "self-limited growth, with solid SiO2 favoured"}, "°C": [100, 150, 200, 250, 300, 350, 400], "Ni in a cycle": [0, 0, 0, 0.0051, 0, 0, 0.0052], "Si in a cycle": [0, 0, -0.0095, 0, 0.23, 0.0052, 0.01], "Ni from the precursor alone, with no sink for its carbon": [0, 0, 0, 0, 0, 0, 0], "Ni from the precursor alone, if its residues can form solids, and its carbon graphite, with no barrier": [0, 0, 0, 0, 0, 0, 0], "still_changing_in_the_last_cycle": "225 and 300 to 325 °C", "earlier_cycles_that_did_grow_where_the_last_doesn't,_if_ten_or_more": {"275 °C": 13, "300 °C": 11, "325 °C": 11, "350 °C": 12}, "C left in broken ligands by its first dose": [14, 14, 16, 18, 14, 13, 12], "at_400_°C_where_the_cycles_give_no_growth": {"left_on_each_nm2": {"Si*": 16, "O*": 11}, "most_limiting_step": "OH* + H* → H2O*, in the dose and purge of SiH2Cl2. Its barrier on the bare face is 1.65 eV. Made ten times faster both ways, it raises the growth a few cycles later from 0.0052 to 0.12, the most of 22 tried that pile up no residue. Over the last 20 of 200 more cycles the mean growth is 0.69 with that haste, and 0.0052 without."}}, "r²SCAN+rVV10": {"outcomes": {"50 to 350 °C": "no growth of NiSi2, with solid Si3N4 favoured", "375 °C": "no growth of NiSi2, with solid SiO2 favoured", "400 °C": "no growth of NiSi2, with solid C favoured", "425 to 575 °C": "no growth of NiSi2, with solid SiO2 favoured", "600 to 650 °C": "self-limited growth, with solid SiO2 favoured"}, "°C": [100, 150, 200, 250, 300, 350, 400], "Ni in a cycle": [0, 0, 0, 0, 0, 0.036, 0.044], "Si in a cycle": [0, 0, 0, 0, 0, 0, 0.021], "Ni from the precursor alone, with no sink for its carbon": [0, 0, 0, 0, 0, 0, 0], "Ni from the precursor alone, if its residues can form solids, and its carbon graphite, with no barrier": [0, 0, 0, 0, 0, 0, 0], "still_changing_in_the_last_cycle": "350 to 400 °C", "earlier_cycles_that_did_grow_where_the_last_doesn't,_if_ten_or_more": {"250 °C": 10, "400 °C": 26}, "C left in broken ligands by its first dose": [13, 15, 18, 18, 18, 16, 14], "at_400_°C_where_the_cycles_give_no_growth": {"left_on_each_nm2": {"O*": 8.7, "Cl*": 7.8, "cyclo[CCHCHCHCH]*": 0.42, "CHCHC*": 0.34}, "most_limiting_step": "The face is still slowly filling with O, of which the doses remove less than they bring."}}, "optB88-vdW": {"outcomes": {"50 to 275 °C": "no growth of NiSi2, with solid Si3N4 favoured", "300 to 650 °C": "no growth of NiSi2, with solid SiO2 favoured"}, "°C": [100, 150, 200, 250, 300, 350, 400], "Ni in a cycle": [0, 0, 0, 0.0055, 0, 0, 0], "Si in a cycle": [0, 0, 0, 0, 0.11, 0, 0], "Ni from the precursor alone, with no sink for its carbon": [0, 0, 0, 0, 0, 0, 0], "Ni from the precursor alone, if its residues can form solids, and its carbon graphite, with no barrier": [0, 0, 0, 0, 0, 0, 0], "still_changing_in_the_last_cycle": "300 °C", "earlier_cycles_that_did_grow_where_the_last_doesn't,_if_ten_or_more": {"325 °C": 14}, "C left in broken ligands by its first dose": [14, 14, 14, 16, 18, 14, 13], "at_400_°C_where_the_cycles_give_no_growth": {"left_on_each_nm2": {"Si*": 16, "O*": 11}, "most_limiting_step": "OH* + H* → H2O*, in the dose and purge of SiH2Cl2. Its barrier on the bare face is 1.77 eV. Made ten times faster both ways, it raises the growth a few cycles later from 0.0011 to 0.0041, the most of 20 tried that pile up no residue. Over the last 20 of 200 more cycles the mean growth is 0.0044 with that haste, and 0.0011 without."}}, "RPBE": {"outcomes": {"50 to 150 °C": "no growth of NiSi2", "175 to 375 °C": "no growth of NiSi2, with solid Si3N4 favoured", "400 to 575 °C": "no growth of NiSi2, with solid C favoured", "600 to 650 °C": "self-limited growth, off the film's composition, with solid C favoured"}, "°C": [100, 150, 200, 250, 300, 350, 400], "Ni in a cycle": [0, 0, 0, 0, 0, 0.011, 0.0068], "Si in a cycle": [0, 0, 0, 0, 0, 0, 0], "Ni from the precursor alone, with no sink for its carbon": [0, 0, 0, 0, 0, 0.012, 0.005], "Ni from the precursor alone, if its residues can form solids, and its carbon graphite, with no barrier": [0, 0, 0, 0, 0, 0.011, 0], "still_changing_in_the_last_cycle": "325 to 350, 400 to 425 and 525 to 550 °C", "C left in broken ligands by its first dose": [0, 0, 0.046, 0.91, 2.3, 3.5, 4.4], "at_400_°C_where_the_cycles_give_no_growth": {"left_on_each_nm2": {"O*": 1.8, "N*": 1.5, "Si*": 1.1, "cyclo[CCHCHCHCH]*": 1.1}, "most_limiting_step": "The face is still slowly filling with C, of which the doses remove less than they bring."}}, "rev-vdW-DF2, if every adsorbate crowds every other": {"50 to 500 °C": "no growth of NiSi2, with solid Si3N4 favoured", "525 °C": "no growth of NiSi2, with solid C favoured", "550 to 575 °C": "no growth of NiSi2, with solid SiO2 favoured", "600 to 625 °C": "no growth of NiSi2", "650 °C": "self-limited growth; the precursor by itself deposits more if its residues can form Ni3C (which is unstable to its elements at 300 °C, and so stands for an impure film)"}, "rev-vdW-DF2, if a metal atom can join or leave the film with one halogen, as at a kink": {"50 to 275 °C": "no growth of NiSi2, with solid Si3N4 favoured", "300 to 550 °C": "no growth of NiSi2, with solid SiO2 favoured", "575 to 650 °C": "self-limited growth, with solid SiO2 favoured"}}, "one_simulated_cycle": {"about": "Cycle 100 of rev-vdW-DF2's simulation at 575 °C, on each nm². Only the largest amounts are given.", "doses": [{"dose": "NiCp(NO)", "gases_given_off_less_taken_up": {"NiCp(NO)(g)": -0.18, "CpH(g)": 0.046, "NO(g)": 0.024, "C2H2(g)": 0.0097, "NH3(g)": 0.0059}, "left_after_its_purge": {"Si*": 15, "O*": 11, "N*": 0.15, "cyclo[CCHCHCHCH]*": 0.063, "cyclo[CH(Si)CHCHCHCH]*": 0.062}, "change_in_solids": {"NiSi2(s)": 0.17}}, {"dose": "SiH2Cl2", "gases_given_off_less_taken_up": {"SiH2Cl2(g)": -6.8, "SiCl2(g)": 6.5, "H2(g)": 6.0, "HCl(g)": 0.71, "NH3(g)": 0.15, "H2O(g)": 0.12, "CpH(g)": 0.094}, "left_after_its_purge": {"Si*": 16, "O*": 11}, "change_in_solids": {}}]}, "simulated_window_up_to_400_°C": {"rev-vdW-DF2": "none", "r²SCAN+rVV10": "none", "optB88-vdW": "none", "RPBE": "none", "agreement": "No functional has one.", "rev-vdW-DF2, if every adsorbate crowds every other": "none", "rev-vdW-DF2, if a metal atom can join or leave the film with one halogen, as at a kink": "none"}}